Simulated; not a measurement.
{"step": "SiH3OC(CH3)(CHC(CH3)(O))* → acac* + SiH3*", "abbreviations": {"acac": "acetylacetonate, C5H7O2"}, "face": "NiSi₂(111)", "about": "Part of a network of reactions for the thermal atomic layer deposition of NiSi2 on itself. The slab was cut from the crystal at rev-vdW-DF2's lattice (a = 5.437 Å), and is 10.9 Å thick, with its lowest 50% of atoms held and Si outermost. In rev-vdW-DF2 it had the lowest surface energy of 18 endings of 9 low-index faces that aren't polar, each in its smallest cell, at chemical potentials midway between those of the film's equilibria with its two neighbouring solids. In rev-vdW-DF2's tests of this slab with Cl, CO and an adatom, a finer k-mesh than the energies' moved an energy of adsorption by up to 0.02 eV (2.5%), a wider cell (where the site was the same) by 0.009 eV (1.1%), and more held layers by 0.01 eV (1.2%), where the percentages are of those energies' mean size.", "method": "Plane-wave PAW DFT in our DFT code. rev-vdW-DF2 made the structures and vibrations, from starts that learned potentials proposed, and r²SCAN+rVV10, optB88-vdW and RPBE are single points on those structures. optB88-vdW is close kin to rev-vdW-DF2, so their agreement shows little, and RPBE has no dispersion, so it binds large fragments too weakly. A star marks what is adsorbed. Each fragment is alone in its cell on a clean face, where a film that grows is crowded and rough. Energies are electronic, with no zero-point energy unless they say so. The slab is Ni36Si72, with its lowest 54 atoms held, in a cell of 1.15 nm² by 30 Å, with a dipole correction. Its k-mesh is 2×2 shifted for structures and 3×3 shifted for energies, which are extrapolated from a Gaussian smearing of 0.2 eV. Each energy had a search for lower electronic states. rev-vdW-DF2's also tested for a magnet, and the other methods have spin only where it found one. Wavenumbers are with the slab held still, so by the reduced mass the stretch of a bond to one of its atoms is too low, by up to about half where that atom is much the lighter. Reactants and products are each at their lowest found, and apart, from runs that aren't among those timed here. For a metal complex that any cycle doses, a whole silane, H2, O2, O3 and N2O, that is only among the forms in which it lands from the gas. Free molecules and solids were relaxed in rev-vdW-DF2 too, in cells and meshes of their own, and each method has one cutoff for them and the slab. Atoms count as bonded within 1.22 times the sum of their covalent radii plus 0.1 Å, and hollows of different stacking aren't told apart.", "search": "The learned potential PET-MAD began 18 scans and 40 guesses with the bonds half made, and refined the lowest, which it also tried at 24 other places. Another learned potential climbed from 32 copies of the lowest tops. DFT tried 3 of the lowest paths, and a lower one may exist. Moves between sites and conformers are taken to be faster than the step. One calculator jumped between all these structures, which is the likely cause of any warning on its trajectory's energy.", "known_errors": ["Against 15 barriers of small molecules on Ru, Rh, Ir and NiAl, derived from measurements (three are those of functionals that match molecular beams, one of them RPBE), the mean absolute error was 0.41 eV (46% of the mean size) in rev-vdW-DF2, 0.50 (55%) in r²SCAN+rVV10, 0.35 (39%) in optB88-vdW and 0.16 (18%) in RPBE. On average rev-vdW-DF2 put the 7 from the gas 0.56 eV (77%) too low, the 5 splittings on the surface 0.29 eV (31%) too low and the 3 recombinations 0.28 eV (22%) too high. In rev-vdW-DF2, 29 differences between them of over 0.2 eV (0.87 on average) were 58% off, and 86% had the right sign. So rev-vdW-DF2 missed our pass mark (0.2 eV and 25%, with differences under 50% off and 85% right in sign). RPBE met it. Trends between faces are barely tested. No measured case had a halogen, a precursor or a large ligand, or was on Mo or a silicide.", "A random 162 steps were searched again on PET-MAD alone, about three times as hard and from another seed. In rev-vdW-DF2 its top was over 0.1 eV lower (about 14% of a typical barrier) in 24, and that much higher in 11. Only 10 of the lower ones were converged saddles that lead to the products, and those were at most 0.5 eV lower.", "As a test of the program alone, VASP made r²SCAN+rVV10 single points on the same structures for 1099 steps of smaller fragments without spin. Its barriers differed from our DFT code's by a mean 0.004 eV (0.6% of their mean size), and by at most 0.03."], "outcome": "The top is a saddle that was converged on DFT's forces, with a negative curvature along its mode. DFT relaxations from its two sides gave the structures before and after it. Those could stop at 0.05 eV/Å, so either may be a shelf and no true minimum.", "top_above_the_reactants_eV": {"rev-vdW-DF2": 0.9, "r²SCAN+rVV10": 1.0, "optB88-vdW": 0.95, "RPBE": 0.74, "range": "0.26 eV, 29% of their mean size (0.10 eV without RPBE)"}, "top_above_the_free_molecule_eV": {"rev-vdW-DF2": -0.86, "r²SCAN+rVV10": -0.97, "optB88-vdW": -0.97, "RPBE": 0.42, "range": "1.39 eV, 173% of their mean size (0.11 eV without RPBE)", "signs": "differ, but only by RPBE's"}, "reaction_energy_eV": {"rev-vdW-DF2": -0.01, "r²SCAN+rVV10": -0.08, "optB88-vdW": 0.03, "RPBE": -0.29, "range": "0.32 eV, 312% of their mean size (0.11 eV without RPBE)", "signs": "too near zero to tell"}, "rates": {"about": "By transition-state theory, at kT/h over the highest in free energy of the top and the two sides, with no tunnelling, diffusion or count of equivalent paths. Where two fragments meet, a constant is per site, and is to be multiplied by both coverages. The adsorbate's atoms vibrate harmonically on a rigid slab, with imaginary modes and those under 50 cm⁻¹ raised to that, which understates the entropy of what is loosely bound.", "°C": [200, 300, 400], "forward": {"rev-vdW-DF2_zero_point_change_to_the_top_eV": -0.05, "rev-vdW-DF2_prefactor_over_the_top_at_300_°C_per_s": "2.4e+13", "log10_rate_constant_per_s": {"rev-vdW-DF2": [4.3, 5.9, 7.1], "r²SCAN+rVV10": [3.2, 5.0, 6.3], "optB88-vdW": [3.7, 5.5, 6.7], "RPBE": [5.9, 7.3, 8.2], "range": [2.7, 2.3, 1.9], "range_without_RPBE": [1.1, 0.9, 0.8]}}, "backward": {"rev-vdW-DF2_zero_point_change_to_the_top_eV": 0.03, "rev-vdW-DF2_prefactor_over_the_top_at_300_°C_per_s": "7.7e+11", "log10_rate_constant_per_s": {"rev-vdW-DF2": [2.0, 3.7, 4.9], "r²SCAN+rVV10": [0.2, 2.2, 3.6], "optB88-vdW": [1.9, 3.6, 4.8], "RPBE": [0.6, 2.5, 3.9], "range": [1.8, 1.5, 1.3], "range_without_RPBE": [1.8, 1.5, 1.3]}}, "from_the_gas": {"about": "Of an ideal gas that is trapped at every collision, and then either leaves or takes this step, on 15 sites a nm².", "collisions_per_site_and_s_at_10_Pa": [7100.0, 6400.0, 5900.0], "log10_chance_per_collision": {"rev-vdW-DF2": [0.0, 0.0, 0.0], "r²SCAN+rVV10": [0.0, 0.0, 0.0], "optB88-vdW": [0.0, 0.0, 0.0], "RPBE": [-10.2, -9.3, -8.7], "range": [10.2, 9.3, 8.7], "range_without_RPBE": [0.0, 0.0, 0.0]}}}, "in_rev-vdW-DF2": {"apart": {"SiH3OC(CH3)(CHC(CH3)(O))*": "O to 1 Si; C to 1 Si", "acac*": "O to 1 Si (×2)", "SiH3*": "Si to 1 Si"}, "along_the_path": {"before": {"eV_against_the_top_on_the_structures_mesh": -0.26, "parting_O14–Si15_Å": 1.69, "bonded": "O to 1 Si"}, "top": {"eV_against_the_top_on_the_structures_mesh": 0.0, "parting_O14–Si15_Å": 2.02, "bonded": "O to 1 Si; Si to 1 Si"}, "after": {"eV_against_the_top_on_the_structures_mesh": -0.4, "parting_O14–Si15_Å": 4.1, "bonded": "O to 1 Si; Si to 1 Si"}}, "at_the_top": {"bonds_to_the_slab_Å": {"O6–Si(s)": [1.74], "Si15–Si(s)": [2.54]}, "own_bonds_Å": {"C1–C5": 1.49, "C5–O6": 1.34, "C5–C7": 1.38, "C7–C9": 1.43, "C9–C10": 1.5, "C9–O14": 1.28, "O14–Si15": 2.02, "Si15–H16": 1.49, "Si15–H17": 1.49, "Si15–H18": 1.5}, "bader_charge_e": -0.45, "bader_charges_e": {"C1": 0.02, "C5": 0.62, "O6": -1.34, "C7": -0.05, "C9": 0.79, "C10": -0.0, "O14": -1.24, "Si15": 2.38}, "work_function_eV": {"clean": 4.74, "with_it": 4.24}, "largest_move_of_a_slab_atom_Å": 0.12, "wavenumbers_cm-1": "147i 47 68 72 87 104 112 131 146 157 191 210 234 275 308 366 429 496 543 594 621 635 731 781 825 837 842 908 959 987 994 1000 1003 1152 1268 1326 1337 1350 1394 1403 1410 1421 1464 1529 2011 2130 2171 2881 2936 2987 2988 3042 3050 3077", "structure_Å": "C1 0.00 0.00 3.34; H2 -0.72 0.14 4.15; H3 -0.12 0.83 2.62; H4 1.04 0.05 3.71; C5 -0.20 -1.29 2.62; O6 0.83 -1.63 1.84; C7 -1.29 -2.12 2.72; H8 -1.18 -3.13 2.30; C9 -2.56 -1.81 3.30; C10 -3.56 -2.92 3.51; H11 -3.74 -3.02 4.59; H12 -3.22 -3.88 3.10; H13 -4.52 -2.63 3.05; O14 -2.91 -0.62 3.62; Si15 -3.96 0.55 2.35; H16 -3.87 1.73 3.24; H17 -5.15 -0.33 2.54; H18 -2.77 0.29 1.47; Si(s) 0.91 -1.85 0.11; Si(s) -4.80 1.43 0.11"}}, "notes": ["SiH3OC(CH3)(CHC(CH3)(O))* is taken as it lands from the gas, with no full bond from its Si to the slab. A form with one may be much lower, and may be the one in which it lands on another face."], "run_times": ["a search for a fragment's poses with the learned potential PET-MAD (126 atoms): 1,459 s on 16 vCPUs (AMD EPYC).", "a search for a step's saddles with the learned potential PET-MAD (126 atoms): 2,592 s on 16 vCPUs (AMD EPYC).", "rev-vdW-DF2 search for a saddle and its ends in our DFT code, with the learned potential PET-MAD choosing the steps, 2 runs (126 atoms): 687 to 860 s each on 16 vCPUs (AMD EPYC, Intel Xeon).", "rev-vdW-DF2 relaxation of a slab in our DFT code (108 atoms): 33 s on 16 vCPUs (AMD EPYC).", "rev-vdW-DF2 single point on a slab in our DFT code, with a search for lower electronic states, 3 runs (108 to 126 atoms): 26 to 549 s each on 16 vCPUs (AMD EPYC, Intel Xeon).", "r²SCAN+rVV10 single point on a slab in our DFT code, with a search for lower electronic states, 2 runs (108 to 126 atoms): 154 to 357 s each on 16 vCPUs (AMD EPYC, Intel Xeon).", "optB88-vdW single point on a slab in our DFT code, with a search for lower electronic states, 2 runs (108 to 126 atoms): 47 to 76 s each on 16 vCPUs (AMD EPYC).", "RPBE single point on a slab in our DFT code, with a search for lower electronic states, 2 runs (108 to 126 atoms): 34 to 174 s each on 16 vCPUs (AMD EPYC, Intel Xeon).", "searches for saddles and their ends with a learned potential, and not DFT (126 atoms): 11 s on one shared H100.", "rev-vdW-DF2 force constants of an adsorbate by finite differences in our DFT code, 3 runs (126 atoms): 968 to 1,494 s each on 16 vCPUs (AMD EPYC)."]}